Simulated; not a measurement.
{"formula": "CoPdO2", "space_group": "R-3m", "property": "the elastic constants, and the bulk, shear and Young's moduli", "method": {"name": "small strains, starting from the crystal as relaxed in MS2", "program": "VASP 6.6.1", "run_in": "MS2", "as_run": ["VASP strained the relaxed crystal, in MS2."], "by_quantity": ["bulk modulus: MS2, Hill's mean"], "in_general": "The cell is strained slightly along each independent direction, its atoms are relaxed, and the elastic constants are read from the stresses, in the ground state's own method and magnetic order. The moduli are Hill's means for a dense polycrystal at 0 K. They say how a perfect crystal gives at first, and nothing of when it yields or breaks. Our DFT code, VASP or ABINIT gives the forces and stresses, and our own scripts fit the constants to them. Outside our DFT code they also relax the atoms, and they correct VASP's stress for its cutoff."}, "notes": ["VASP strained the relaxed crystal, in MS2."], "structure": {"cell": {"a": 2.825, "c": 17.733}, "sites": [["Co", "3a", 0, 0, 0], ["Pd", "3b", 0, 0, 0.5], ["O", "6c", 0, 0, 0.3876]], "relaxed_in": "MS2", "starting_structure": "a calculated one from the Materials Project"}, "values": {"bulk_modulus_in_GPa": 231, "shear_modulus_in_GPa": 102, "Young's_modulus_in_GPa": 266}, "notes_on_the_results": {"notes": ["Elastic constants in GPa (atoms relaxed under strains of about 2%, x along a and y in the plane of a and b): C₁₁ = 354, C₁₂ = 128, C₁₃ = 140, C₃₃ = 613, C₄₄ = 66.8, C₁₄ = −5.8.", "A polycrystal, by Hill's mean: bulk modulus 231 GPa, shear modulus 102 GPa, Young's modulus 266 GPa, Poisson's ratio 0.31."]}, "run_times": {"this_calculation": ["The learned potential PET-OMat, finite-difference Hessian to precondition DFT's relaxation, 4 runs (4 atoms): 10 to 11 s each on 4 vCPUs (AMD EPYC), summing to 41 s.", "VASP, MS2 relaxation in a fixed cell for the elastic constants, 4 runs (4 atoms, 26×26×26 k-mesh): from 77 min (3 steps) to 1.8 h (4 steps) on 32 vCPUs (AMD EPYC), summing to 6.4 h.", "Together these used 204 vCPU-hours."]}}